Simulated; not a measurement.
{"series": "Knocking N, kicked with any ligands of its own, off amorphous Si₃N₄, along the normal", "what_changes": "the face and its ending, and with them the slab", "about": "These values are gathered from the members' own records, and the series may have further members that aren't given here. A pair of members is compared in the methods that have both. The methods disagree on it if two put it in opposite orders, each by more than any stated margin, and it's otherwise too close to tell if one is within that margin. Signs are counted likewise. A percentage is null where the mean size is within the margin. Agreement between methods doesn't show that they're right.", "quantities": [{"quantity": "the least kick that takes it off, in eV", "methods_and_checks": ["Molecular dynamics in r²SCAN in VASP, on few k-points, with each threshold found to within 3%. Where surfaces are compared, each has one site, chosen for its few bonds to the host, and beside a foreign atom if any is. It needn't be the easiest site. A group's atoms all get the same velocity, and the threshold for a recoil of just one of them could be quite different. A sample was searched again in other functionals. Three thresholds in r²SCAN were checked against electron-beam damage. A threshold's largest part is the energy to free an atom, which was checked by 24 elements' cohesive energies, without zero-point or spin–orbit terms. In r²SCAN those are a mean of 0.36 eV (6%) off, and the differences between elements 0.51 eV (25%), of which 94% have the right sign. The three thresholds meet the marks that were set beforehand, and those differences miss theirs, of 20%. Neither check has a surface of this sort, so it's unchecked."], "members": [{"member": "a rearranged form of amorphous Si₃N₄ with F and NH: NH from atom 76, with 2 bonds to Si", "r²SCAN": 8.44}, {"member": "a rearranged form of amorphous Si₃N₄ with NH₂ and NH: NH₂ from atom 88, with 1 bond to Si", "r²SCAN": 5.91}]}, {"quantity": "the frozen removal energy, in eV", "methods_and_checks": ["In VASP, on few k-points. The energy to take the kicked atoms far away with every atom frozen, theirs and the slab's, as single points on the r²SCAN structure. The slab and the free atoms are each neutral, and each the lowest that a few starting spins led to. The other methods start from r²SCAN's electronic states, and only rVV10 has long-range dispersion. Nothing relaxes, so it's more than a desorption energy. It can't be measured."], "members": [{"member": "a rearranged form of amorphous Si₃N₄ with F and NH: NH from atom 76, with 2 bonds to Si", "r²SCAN": 6.86, "r²SCAN+rVV10": 6.95, "PBEsol": 7.2, "RPBE": 6.34, "HSE06": 6.89}, {"member": "a rearranged form of amorphous Si₃N₄ with NH₂ and NH: NH₂ from atom 88, with 1 bond to Si", "r²SCAN": 4.96, "r²SCAN+rVV10": 5.05, "PBEsol": 5.3, "RPBE": 4.64, "HSE06": 5.03}], "agreement": {"margin": 0.1, "all methods": {"on_each_member's_sign": {"agree": 2, "disagree": 0}, "on_each_pair's_order": {"agree": 1, "disagree": 0}}, "r²SCAN+rVV10 against r²SCAN": {"on_each_member's_sign": {"agree": 2, "disagree": 0}, "on_each_pair's_order": {"agree": 1, "disagree": 0}, "mean_difference": 0.09, "mean_absolute_difference_as_percent_of_the_mean_size": 1.5, "mean_absolute_difference_in_changes_between_members_as_percent_of_their_mean_size": 0.0}, "PBEsol against r²SCAN": {"on_each_member's_sign": {"agree": 2, "disagree": 0}, "on_each_pair's_order": {"agree": 1, "disagree": 0}, "mean_difference": 0.34, "mean_absolute_difference_as_percent_of_the_mean_size": 5.8, "mean_absolute_difference_in_changes_between_members_as_percent_of_their_mean_size": 0.0}, "RPBE against r²SCAN": {"on_each_member's_sign": {"agree": 2, "disagree": 0}, "on_each_pair's_order": {"agree": 1, "disagree": 0}, "mean_difference": -0.42, "mean_absolute_difference_as_percent_of_the_mean_size": 7.1, "mean_absolute_difference_in_changes_between_members_as_percent_of_their_mean_size": 10.5}, "HSE06 against r²SCAN": {"on_each_member's_sign": {"agree": 2, "disagree": 0}, "on_each_pair's_order": {"agree": 1, "disagree": 0}, "mean_difference": 0.05, "mean_absolute_difference_as_percent_of_the_mean_size": 0.8, "mean_absolute_difference_in_changes_between_members_as_percent_of_their_mean_size": 2.1}}}]}